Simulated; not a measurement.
{"formula": "MnFeP", "space_group": "Pnma", "property": "surface energy and work function", "of": {"face": "(1 0 0)", "termination": "Mn, with Fe at 0.80 Å beneath it as cut"}, "method": {"name": "r²SCAN on a slab", "program": "dft", "known_error": "In our r²SCAN tests on four faces of Fe and Ni, work functions were 0.25 to 1.0 eV too low, and Fe's mean surface energy matched measurement; other magnets' are untested."}, "notes": ["The slab was started in the crystal's magnetic order, and no other was tried at the face.", "The surface stress is rough: in our test on one face of a metal, it went from 0.8 to 1.9 N/m with the mesh and the thickness.", "The moments are sizes, for each element's outermost atoms, however deep those lie. Each is within a sphere whose radius is about 0.4 of its atom's shortest bond, so a change in that bond at the face changes the value by that alone.", "The cut breaks 25.4 Mn–Fe (2.66 to 2.69 Å), 16.9 Mn–P (2.54 Å), 12.7 Mn–Mn (2.95 to 3.09 Å), 8.5 Fe–Fe (2.68 Å) and 8.5 Fe–P (2.23 Å) bonds per nm², for the two new faces together.", "The slab is bare and stoichiometric. A learned potential (PET-OMat) chose its cut and starting positions, from which r²SCAN relaxed it. A reconstruction may have been missed, and no other thickness was tried.", "The remaining notes are on the crystal's structure and ground state.", "A real form can lie above another if it is made at high pressure or temperature. DFT can also misrank two forms, as r²SCAN puts rutile above anatase, and hcp Co above bcc.", "r²SCAN puts the magnetic metals Cr, Fe and Co too low in energy beside many of their compounds, so one that has been made can seem unstable, most of all where that element is among its competing phases.", "r²SCAN can give a metal moments that are too large, or that the real one lacks, and can choose the wrong order.", "r²SCAN's large moments on Mn made several metals' volumes over 5% too large in our tests."], "structure": {"cell": {"a": 5.876, "b": 3.57, "c": 6.626}, "sites": [["Mn", "4c", 0.0189, 0.25, 0.1769], ["Fe", "4c", 0.1553, 0.25, 0.5627], ["P", "4c", 0.2819, 0.25, 0.8754]], "relaxed_in": "r²SCAN", "starting_structure": "a calculated one from the Materials Project", "slab": {"atoms": 24, "thickness_A": 11.8, "surface_cell": {"a": 3.57, "b": 6.63, "gamma": 90.0}}}, "values": {"surface_energy_J_per_m2": 1.83, "work_function_eV": 3.51, "tensile_surface_stress_averaged_over_directions_N_per_m": -1.8, "outer_atoms_move_out_from_slab_middle_A": {"Mn": -0.32}, "moment_within_spheres_of_topmost_atoms_μB": {"Mn": 3.43, "Fe": 2.04}, "their_moment_within_spheres_in_the_crystal_μB": {"Mn": 3.33, "Fe": 0.77}}, "ground_state": {"method": "r²SCAN", "program": "dft", "energy_above_hull_meV_per_atom": 36, "magnetic_order": "ferromagnetic"}, "notes_on_the_results": {"notes": ["The remaining notes are on the crystal's structure and ground state.", "The crystal lies 36 meV per atom above another structure of this formula, one built by analogy with a form of MnNiP, in space group P-62m."]}, "run_times": {"this_property": ["The learned potential PET-OMat, first guess at the structure, which DFT may not use (12 atoms): 13 s on 4 vCPUs (AMD EPYC).", "The learned potential PET-OMat, screening and relaxations of candidate slabs, 4 runs (at most 96 atoms): from 35 s (1 face) to 2.9 min (13 faces) on 16 vCPUs, summing to 5.2 min.", "r²SCAN relaxation in a fixed cell, 3 runs (spin-polarised, cell with vacuum): from 95 s (24 atoms, 77 k-points, 12 steps) to 3.6 min (36 atoms, 55 k-points, 6 steps) on 16 vCPUs, summing to 6.8 min.", "r²SCAN single point, 2 runs (spin-polarised): 5 s (12 atoms, 1,680 k-points) and 7 s (36 atoms, 112 k-points, cell with vacuum) on one H100 GPU.", "r²SCAN single point, 4 runs (spin-polarised): from 71 s (12 atoms, 1,600 k-points) to 3.2 min (24 atoms, 160 k-points, cell with vacuum) on 16 vCPUs (Intel Xeon), summing to 7.7 min.", "Together these used 5.3 vCPU-hours and 12 s of an H100.", "These runs were for 3 cuts of its faces together."]}}